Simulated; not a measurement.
{"formula": "CaZrO3", "space_group": "R-3", "property": "dielectric response", "method": {"name": "r²SCAN perturbation theory, at 0 K", "program": "dft", "known_error": "In our tests against measurements, in r²SCAN, electronic permittivities under 5, in transition metals' compounds, were typically 10% off (4 crystals), and static ones under 20 were 4% off (85, mostly measured at room temperature)."}, "notes": ["The indices and the reflectance, at normal incidence, hold well below the gap and above the vibrations, and the polarisability is by Clausius and Mossotti's relation. A single permittivity is a mean over directions, and the single index and the reflectance follow from the mean electronic permittivity. The principal indices are listed lowest first, and the birefringence is their spread.", "Tensors have x along a and y in the plane of a and b, and a Born tensor is that of the atom at its site's listed position, with a row for each direction of the field.", "The listed frequencies are harmonic, at Γ and transverse, with each degenerate set given once. Stability away from Γ wasn't calculated.", "The remaining notes are on the crystal's structure and ground state.", "The gap in r²SCAN is typically 20 to 30% too narrow, by our tests."], "values": {"static_permittivity": 14.2, "electronic_permittivity": 3.82, "ionic_permittivity": 10.4, "refractive_index": 1.95, "principal_refractive_indices": [1.866, 1.996, 1.996], "birefringence": 0.13, "reflectance_below_the_gap": 0.104, "electronic_polarisability_Å3_per_formula_unit": 7.9, "static_permittivity_tensor": [[15.4, 0, 0], [0, 15.4, 0], [0, 0, 11.8]], "electronic_permittivity_tensor": [[3.98, 0, 0], [0, 3.98, 0], [0, 0, 3.48]], "born_charges_e": [{"site": "Ca", "mean": 2.57, "tensor": [[2.48, 0.02, 0], [-0.02, 2.48, 0], [0, 0, 2.75]]}, {"site": "Zr", "mean": 4.71, "tensor": [[5.28, 0.01, 0], [-0.01, 5.28, 0], [0, 0, 3.58]]}, {"site": "O", "mean": -2.43, "tensor": [[-3.06, -0.57, 0.39], [-0.55, -2.12, -0.35], [0.46, -0.33, -2.11]]}], "infrared_active_frequencies_cm-1": [212, 241, 296, 324, 389, 428, 482, 653], "permittivity_that_each_adds": [0.21, 1.75, 5.04, 0.01, 1.47, 0.97, 0.91, 0.03], "other_optical_frequencies_cm-1": [162, 232, 236, 253, 291, 303, 437, 451, 542, 641], "highest_polar_longitudinal_frequency_cm-1": 695}, "measured": ["Measured on CaZrO3 (orthorhombic perovskite, Pnma): refractive index 2.06 (at 589 nm, greatest principal value).", "Measured on CaZrO3 (orthorhombic perovskite, Pnma): refractive index 2.05 (at 589 nm, least principal value).", "Measured on CaZrO3 (Pnma): static permittivity 28 (ceramic, 293 K, at 5 GHz).", "Measured on CaZrO3 (orthorhombic perovskite, Pnma): static permittivity 30."], "structure": {"cell": {"a": 5.58, "c": 15.2}, "sites": [["Ca", "6c", 0, 0, 0.1387], ["Zr", "6c", 0, 0, 0.3514], ["O", "18f", 0.0214, 0.3903, 0.923]], "relaxed_in": "r²SCAN", "starting_structure": "a calculated one from the Open Quantum Materials Database"}, "ground_state": {"method": "r²SCAN", "program": "dft", "energy_above_hull_meV_per_atom": 17, "magnetic_order": "none"}, "notes_on_the_results": {"notes": ["Of the 10.4 that the ions add to the mean permittivity, 5.04 comes from the vibration at 296 cm⁻¹ (kinetic energy 82% O and 13% Zr), 1.75 from that at 241 cm⁻¹ (55% Ca and 44% O) and 1.47 from that at 389 cm⁻¹ (95% O). The lowest vibration that adds 0.1 or more is at 212 cm⁻¹ (71% Ca and 26% Zr), and adds 0.21. The polar vibrations' mean frequency, weighted by what each adds and taken over inverse squares, is 305 cm⁻¹.", "The lowest optical vibration's kinetic energy is 83% Zr and 16% Ca, and the highest one's 99% O.", "The structure's symmetry forbids piezoelectricity.", "The remaining notes are on the crystal's structure and ground state.", "The crystal lies 17 meV per atom above another structure of this formula, a measured one (COD 1532747) in space group Pnma."]}, "run_times": {"this_property": ["r²SCAN DFPT Γ-point phonons, permittivity and Born charges with their ground state (10 atoms, 4×4×4 k-mesh, further k-points of its own for the field's response): 15 s on 16 vCPUs (AMD EPYC)."]}}